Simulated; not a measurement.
{"formula": "ZnBeSe2", "space_group": "Pna2_1", "property": "Pockels effect", "method": {"name": "r²SCAN perturbation theory for χ⁽²⁾, the Raman tensors, the Born charges and the vibrations at Γ, in a clamped cell at 0 K and at low optical frequency", "program": "The DFT code, with our own scripts for combining those by Veithen, Gonze and Ghosez's formula", "known_error": "In our tests on ten bulk crystals with gaps over 1.5 eV in r²SCAN, a main entry was typically 16% from the measured one and 0.6 to 1.3 times it, but three or four times off against films of AlN and GaN, and other entries were rougher."}, "notes": ["r is in Voigt's notation, with x, y and z along a, b and c. Symmetry gives the entries that aren't listed, and all change sign in the inverted crystal.", "Each largest value is over all polarisations of the light and directions of the field. The field's sense, which isn't given, is the one that makes r positive, and its parts' signs follow that.", "A field E changes the refractive index n by −n³rE/2.", "The remaining notes are on the crystal's structure and ground state.", "The gap in r²SCAN is typically 20 to 30% too narrow, by our tests."], "structure": {"cell": {"a": 6.584, "b": 7.651, "c": 6.283}, "sites": [["Zn", "4a", 0.0872, 0.1239, 0], ["Be", "4a", 0.0776, 0.6255, 0.0015], ["Se", "4a", 0.0683, 0.6108, 0.6435], ["Se", "4a", 0.0976, 0.1392, 0.6108]], "relaxed_in": "r²SCAN", "starting_structure": "a calculated one from the Alexandria database"}, "values": {"largest_r_pm_per_V": 1.22, "largest_n3r_pm_per_V": 18.1, "largest_n3r_over_the_permittivity_along_the_field_pm_per_V": 2.04, "of_the_largest_r": {"light_polarised": "along c", "field": "along c", "electrons_part_pm_per_V": 1.55, "ions_part_pm_per_V": -0.34, "clamped_permittivity_along_the_field": 8.86, "vibrations_that_give_most": [{"frequency_cm-1": 475, "part_pm_per_V": -0.29, "kinetic_energy": "95% on Be"}, {"frequency_cm-1": 141, "part_pm_per_V": 0.27, "kinetic_energy": "67% on Se and 28% on Zn"}, {"frequency_cm-1": 219, "part_pm_per_V": -0.23, "kinetic_energy": "66% on Se and 34% on Zn"}]}, "r_pm_per_V": {"r33": 1.22, "r23": -0.69, "r42": -0.59, "r51": -0.53, "r13": -0.43}, "electrons_parts_pm_per_V": {"r33": 1.55, "r23": -0.64, "r42": -0.63, "r51": -0.53, "r13": -0.55}, "ions_parts_pm_per_V": {"r33": -0.34, "r23": -0.05, "r42": 0.05, "r51": 0.0, "r13": 0.12}, "refractive_indices_for_light_polarised": {"along a": 2.419, "along b": 2.443, "along c": 2.46}}, "ground_state": {"method": "r²SCAN", "program": "dft", "energy_above_hull_meV_per_atom": 13, "magnetic_order": "none"}, "notes_on_the_results": {"notes": ["The electrons' response keeps r²SCAN's own gap, which is about 3.2 eV on its k-mesh, though a mesh can miss the band edges. The cell is clamped, as above its acoustic resonances, so the part that a piezoelectric strain adds is left out.", "The product n³r is largest for about the same light and field as r.", "The ratio of n³r to the clamped permittivity along the field is largest for about the same light and field as r."]}, "run_times": {"this_property": ["r²SCAN DFPT Raman tensors and χ⁽²⁾ with their ground state (16 atoms, 18 k-points, 4×4×4 k-mesh for the density and further k-points of its own for the field's response): 6.9 min on 16 vCPUs (AMD EPYC).", "r²SCAN DFPT Γ-point phonons, permittivity and Born charges with their ground state (16 atoms, 36 k-points, further k-points of its own for the field's response): 71 s on 16 vCPUs (AMD EPYC).", "Together these used 2.2 vCPU-hours."]}}